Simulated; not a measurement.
{"series": "added X (4.8 per nm², or 1/3 for each (1×1) cell of the unreconstructed face), on bare Mo(110)", "what_changes": "the halogen X", "about": "These values are gathered from the members' own records, and the series may have further members that aren't given here. A pair of members is compared in the methods that have both. The methods disagree on it if two put it in opposite orders, each by more than any stated margin, and it's otherwise too close to tell if one is within that margin. Signs are counted likewise. A percentage is null where the mean size is within the margin. Agreement between methods doesn't show that they're right.", "quantities": [{"quantity": "the mean energy of 1/2 X₂(g) → X(surface), in eV", "methods_and_checks": ["r²SCAN+rVV10, on the lowest structures that a search on learned potentials and DFT's relaxations found. A mean or a change counts from the starting surface. RPBE and rev-vdW-DF2 are single points on the r²SCAN+rVV10 structures and lattice, and of those only rev-vdW-DF2 has dispersion. The cell keeps the untreated lattice, so a modified layer can be strained. Energies have no zero-point, thermal or spin–orbit terms, and none is a barrier. Against measurements, r²SCAN+rVV10 overbound atoms on metals by a mean 12% of their bonds (28% for halogens), where RPBE erred by 5%, and its shifts of levels were off by 38%. Both missed our marks."], "members": [{"member": "F", "note": "The added atoms lie on the surface, and break none of its back bonds.", "r²SCAN+rVV10": -4.36, "RPBE": -3.68, "rev-vdW-DF2": -4.07}, {"member": "Cl", "note": "The added atoms lie on the surface, and break none of its back bonds.", "r²SCAN+rVV10": -3.27, "RPBE": -2.52, "rev-vdW-DF2": -3.01}, {"member": "Br", "note": "The added atoms lie on the surface, and break none of its back bonds.", "r²SCAN+rVV10": -3.07, "RPBE": -2.31, "rev-vdW-DF2": -2.82}], "agreement": {"margin": 0.03, "all methods": {"on_each_member's_sign": {"agree": 3, "disagree": 0}, "on_each_pair's_order": {"agree": 3, "disagree": 0}}, "RPBE against r²SCAN+rVV10": {"on_each_member's_sign": {"agree": 3, "disagree": 0}, "on_each_pair's_order": {"agree": 3, "disagree": 0}, "mean_difference": 0.73, "mean_absolute_difference_as_percent_of_the_mean_size": 20.5, "mean_absolute_difference_in_changes_between_members_as_percent_of_their_mean_size": 6.2}, "rev-vdW-DF2 against r²SCAN+rVV10": {"on_each_member's_sign": {"agree": 3, "disagree": 0}, "on_each_pair's_order": {"agree": 3, "disagree": 0}, "mean_difference": 0.267, "mean_absolute_difference_as_percent_of_the_mean_size": 7.5, "mean_absolute_difference_in_changes_between_members_as_percent_of_their_mean_size": 3.1}}}, {"quantity": "the change of the work function, in eV", "methods_and_checks": ["r²SCAN+rVV10, on the lowest structures that a search on learned potentials and DFT's relaxations found. A mean or a change counts from the starting surface. RPBE and rev-vdW-DF2 are single points on the r²SCAN+rVV10 structures and lattice, and of those only rev-vdW-DF2 has dispersion. The cell keeps the untreated lattice, so a modified layer can be strained. Energies have no zero-point, thermal or spin–orbit terms, and none is a barrier. Against measurements, r²SCAN+rVV10 overbound atoms on metals by a mean 12% of their bonds (28% for halogens), where RPBE erred by 5%, and its shifts of levels were off by 38%. Both missed our marks."], "members": [{"member": "F", "r²SCAN+rVV10": 0.06, "RPBE": 0.09, "rev-vdW-DF2": 0.1}, {"member": "Cl", "r²SCAN+rVV10": -0.12, "RPBE": -0.05, "rev-vdW-DF2": -0.12}, {"member": "Br", "r²SCAN+rVV10": -0.24, "RPBE": -0.18, "rev-vdW-DF2": -0.28}], "agreement": {"margin": 0.03, "all methods": {"on_each_member's_sign": {"agree": 3, "disagree": 0}, "on_each_pair's_order": {"agree": 3, "disagree": 0}}, "RPBE against r²SCAN+rVV10": {"on_each_member's_sign": {"agree": 3, "disagree": 0}, "on_each_pair's_order": {"agree": 3, "disagree": 0}, "mean_difference": 0.0533, "mean_absolute_difference_as_percent_of_the_mean_size": 38.1, "mean_absolute_difference_in_changes_between_members_as_percent_of_their_mean_size": 13.3}, "rev-vdW-DF2 against r²SCAN+rVV10": {"on_each_member's_sign": {"agree": 3, "disagree": 0}, "on_each_pair's_order": {"agree": 3, "disagree": 0}, "mean_difference": 0.0, "mean_absolute_difference_as_percent_of_the_mean_size": 19.0, "mean_absolute_difference_in_changes_between_members_as_percent_of_their_mean_size": 26.7}}}, {"quantity": "the energy to take off Mo(g), in eV", "methods_and_checks": ["r²SCAN+rVV10. Each value is one local removal from the lowest structure that a search found, with ligands from within 5 Å. What stays behind was only relaxed, so a value is an upper bound, and can jump by several eV between members with the atom that was within reach and how well its hole heals. All the methods share those structures, so their agreement doesn't make such a jump a trend in etching. None has been checked against a measurement. RPBE and rev-vdW-DF2 are single points on the r²SCAN+rVV10 structures and lattice, and of those only rev-vdW-DF2 has dispersion. The cell keeps the untreated lattice, so a modified layer can be strained. Energies have no zero-point, thermal or spin–orbit terms, and none is a barrier."], "members": [{"member": "F", "note": "Bonds cut: 6 Mo–Mo and 1 Mo–F.", "r²SCAN+rVV10": 6.16, "RPBE": 5.53, "rev-vdW-DF2": 6.87}, {"member": "Cl", "note": "Bonds cut: 6 Mo–Mo and 1 Mo–Cl.", "r²SCAN+rVV10": 6.9, "RPBE": 6.37, "rev-vdW-DF2": 7.64}, {"member": "Br", "note": "Bonds cut: 6 Mo–Mo and 1 Mo–Br.", "r²SCAN+rVV10": 7.12, "RPBE": 6.6, "rev-vdW-DF2": 7.85}], "agreement": {"margin": 0.03, "all methods": {"on_each_member's_sign": {"agree": 3, "disagree": 0}, "on_each_pair's_order": {"agree": 3, "disagree": 0}}, "RPBE against r²SCAN+rVV10": {"on_each_member's_sign": {"agree": 3, "disagree": 0}, "on_each_pair's_order": {"agree": 3, "disagree": 0}, "mean_difference": -0.56, "mean_absolute_difference_as_percent_of_the_mean_size": 8.3, "mean_absolute_difference_in_changes_between_members_as_percent_of_their_mean_size": 11.5}, "rev-vdW-DF2 against r²SCAN+rVV10": {"on_each_member's_sign": {"agree": 3, "disagree": 0}, "on_each_pair's_order": {"agree": 3, "disagree": 0}, "mean_difference": 0.727, "mean_absolute_difference_as_percent_of_the_mean_size": 10.8, "mean_absolute_difference_in_changes_between_members_as_percent_of_their_mean_size": 3.1}}}, {"quantity": "the energy to take off MoX₄(g), in eV", "methods_and_checks": ["r²SCAN+rVV10. Each value is one local removal from the lowest structure that a search found, with ligands from within 5 Å. What stays behind was only relaxed, so a value is an upper bound, and can jump by several eV between members with the atom that was within reach and how well its hole heals. All the methods share those structures, so their agreement doesn't make such a jump a trend in etching. None has been checked against a measurement. RPBE and rev-vdW-DF2 are single points on the r²SCAN+rVV10 structures and lattice, and of those only rev-vdW-DF2 has dispersion. The cell keeps the untreated lattice, so a modified layer can be strained. Energies have no zero-point, thermal or spin–orbit terms, and none is a barrier."], "members": [{"member": "F", "note": "Bonds cut: 6 Mo–Mo and 11 Mo–F. It had 1 of its 4 ligands, and took 3 from other atoms.", "r²SCAN+rVV10": 7.82, "RPBE": 5.33, "rev-vdW-DF2": 7.28}, {"member": "Cl", "note": "Bonds cut: 6 Mo–Mo and 11 Mo–Cl. It had 1 of its 4 ligands, and took 3 from other atoms.", "r²SCAN+rVV10": 10.03, "RPBE": 7.2, "rev-vdW-DF2": 9.61}, {"member": "Br", "note": "Bonds cut: 6 Mo–Mo and 11 Mo–Br. It had 1 of its 4 ligands, and took 3 from other atoms.", "r²SCAN+rVV10": 10.61, "RPBE": 7.74, "rev-vdW-DF2": 10.18}], "agreement": {"margin": 0.03, "all methods": {"on_each_member's_sign": {"agree": 3, "disagree": 0}, "on_each_pair's_order": {"agree": 3, "disagree": 0}}, "RPBE against r²SCAN+rVV10": {"on_each_member's_sign": {"agree": 3, "disagree": 0}, "on_each_pair's_order": {"agree": 3, "disagree": 0}, "mean_difference": -2.73, "mean_absolute_difference_as_percent_of_the_mean_size": 28.8, "mean_absolute_difference_in_changes_between_members_as_percent_of_their_mean_size": 13.6}, "rev-vdW-DF2 against r²SCAN+rVV10": {"on_each_member's_sign": {"agree": 3, "disagree": 0}, "on_each_pair's_order": {"agree": 3, "disagree": 0}, "mean_difference": -0.463, "mean_absolute_difference_as_percent_of_the_mean_size": 4.9, "mean_absolute_difference_in_changes_between_members_as_percent_of_their_mean_size": 4.3}}}]}